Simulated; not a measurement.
{"formula": "Ni3B7O13Cl", "space_group": "F-43c", "property": "a calculation that gave no result", "of": {"calculation": "magnetocrystalline anisotropy", "settings": {"functional": "r2SCAN", "self-consistent": false}}, "method": {"name": "magnetocrystalline anisotropy, for the crystal as relaxed in r²SCAN+U (U = 2.4 eV on Ni)", "program": "dft"}, "notes": ["The remaining notes are on the crystal's structure and ground state.", "In our tests on oxides of divalent Mn or Ni, the gap in r²SCAN with a U was mostly too narrow, by up to 1.8 eV.", "r²SCAN+U can choose the wrong magnetic order, or give one to a crystal that really has none."], "caution": "The crystal's structure or ground state is in some doubt; see the notes after the results.", "structure": {"cell": {"a": 11.988}, "sites": [["Ni", "24c", 0, 0.25, 0.25], ["B", "24d", 0.25, 0, 0], ["B", "32e", 0.0805, 0.0805, 0.0805], ["O", "8a", 0, 0, 0], ["O", "96h", 0.0182, 0.0984, 0.1803], ["Cl", "8b", 0.25, 0.25, 0.25]], "relaxed_in": "r²SCAN+U (U = 2.4 eV on Ni)", "starting_structure": "a calculated one from the Materials Cloud three-dimensional crystals database, as copied in the data set Massive Atomic Diversity"}, "ground_state": {"method": "r²SCAN+U", "program": "dft", "energy_above_hull_meV_per_atom": 13, "magnetic_order": "antiferromagnetic"}, "notes_on_the_results": {"notes": ["The anisotropy is not settled, since the spins' response to spin–orbit coupling comes out unstable. An unstable response may be the method's fault, or the calculated collinear order may be no minimum.", "The remaining notes are on the crystal's structure and ground state.", "The crystal lies 13 meV per atom above another structure of this formula, in space group Pca2_1."]}, "run_times": {"this_calculation": ["r²SCAN single point with force-theorem magnetic anisotropy, stopped by an error, 3 runs (48 atoms, 3×3×3 k-mesh, spin-polarised): 98 s to 2.7 min each on 16 vCPUs (AMD EPYC), summing to 6.0 min."]}}